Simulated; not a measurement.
{"formula": "TaCo2", "space_group": "Fd-3m", "property": "relaxed structure and ground state", "method": {"name": "rev-vdW-DF2", "program": "VASP 6.6.1", "in_general": "The crystal is relaxed with density functional theory in VASP, a plane-wave PAW code, using rev-vdW-DF2, a nonlocal van der Waals functional, with spin. DFT starts from a learned potential's guess (PET-MAD or PET-OMat) where that lies near the starting structure, and from the starting structure too where the guess goes far. A few collinear magnetic orders are tried wherever a moment survives, and the relaxation keeps the starting symmetry unless such an order lowers it. All this is at 0 K, for perfectly ordered crystals, without zero-point energy, spin–orbit coupling or a Hubbard U. VASP gives the energies, forces and stresses, and our own optimiser moves the atoms and the cell, with the stress corrected for the finite cutoff.", "caveats": ["This functional's exchange is a GGA's, which makes a magnetic insulator's gap far too narrow, or closes it. In our test rev-vdW-DF2 gave NiCl₂ 1.0 eV, where HSE06 gave 4.2."]}, "notes": ["This functional's exchange is a GGA's, which makes a magnetic insulator's gap far too narrow, or closes it. In our test rev-vdW-DF2 gave NiCl₂ 1.0 eV, where HSE06 gave 4.2."], "caution": "Some of these results are doubtful; see the notes after them.", "structure": {"origin_choice": 2, "cell": {"a": 6.681}, "sites": [["Ta", "8a", 0.125, 0.125, 0.125], ["Co", "16d", 0.5, 0.5, 0.5]], "relaxed_in": "rev-vdW-DF2", "starting_structure": "a measured one from the Crystallography Open Database", "before_relaxation": {"space_group": "Fd-3m", "origin_choice": 2, "cell": {"a": 6.71}, "sites": [["Ta", "8a", 0.125, 0.125, 0.125], ["Co", "16d", 0.5, 0.5, 0.5]]}}, "values": {"volume_Å3_per_atom": 12.43, "density_g_per_cm3": 13.31, "formation_energy_eV_per_atom": -0.239, "band_gap_eV": 0.0, "magnetic_order": "ferromagnetic", "net_spin_moment_μB_per_formula_unit": 0.6, "largest_atomic_spin_moment_μB": 0.32}, "measured": ["Measured at an unlisted temperature: a = 6.710 Å (Dopovidi Akademii Nauk Ukrains'koi RSR, Seriya A: Fiziko-Tekhnichni ta Matematichni Nauki, page 852, 1971; COD 1525074). The relaxed volume is 1.3% smaller."], "notes_on_the_results": {"notes": ["Relaxed TaCo₂: space group Fd-3m, 6 atoms in the primitive cell, 12.43 Å³ per atom, 13.31 g/cm³", "Neighbours: Ta has 12 Co at 2.77 Å and 4 Ta at 2.89 Å. Co has 6 Co at 2.36 Å and 6 Ta at 2.77 Å [icosahedron].", "Formation energy: −0.239 eV per atom, from bcc Ta (space group Im-3m) and ferromagnetic hcp Co (space group P6_3/mmc).", "Magnetism: ferromagnetic, with a net moment of 0.60 μB per formula unit (μ₀M = 0.187 T). The moments within atomic spheres, whose radii are about 0.4 of each atom's shortest bond and so grow with it, are Co 0.32 μB. DFT often gives a metal weak moments that the real one lacks, so these may not be real.", "This is the lowest state found from seven collinear starts. On the structure relaxed from parallel spins, rougher runs with fewer k-points give the states these energies in meV per Co: parallel, 0; no moments, +3.6. With the full k-points, and relaxed only where that promised a gain, the best other state lies 4.6 meV per Co higher.", "Band gap (rev-vdW-DF2): none, so it is a metal. The density of states at the Fermi level, averaged over about 0.1 eV, is 1.36 per eV per atom. Its spin polarisation is 26%, in favour of the minority spin."]}, "run_times": {"this_calculation": ["VASP, rev-vdW-DF2 single point, 12 runs: from 41 s (6 atoms, 4×4×4 k-mesh, spin-polarised, light settings) to 7.3 min (12 atoms, 256 k-points, spin-polarised, light settings) on 16 vCPUs, summing to 25 min.", "The learned potential PET-OMat, finite-difference Hessian to precondition DFT's relaxation (6 atoms): 9 s on 4 vCPUs (Intel Xeon).", "VASP, rev-vdW-DF2 relaxation (6 atoms, 7×7×7 k-mesh, spin-polarised, 4 steps): 8.9 min on 16 vCPUs (AMD EPYC).", "VASP, rev-vdW-DF2 single point with band energies (6 atoms, 9×9×9 k-mesh, bands at 68 k-points, spin-polarised): 3.0 min on 16 vCPUs (Intel Xeon).", "Together these used 9.9 vCPU-hours."]}}